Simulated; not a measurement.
{"formula": "NbCoRh2", "space_group": "P4/mmm", "property": "relaxed structure and formation energy", "method": {"name": "r²SCAN", "program": "dft", "known_error": "On magnetic metals in our tests, it missed measured formation enthalpies by 0.08 eV per atom and volumes by 2% on average. Its competing phases and elements may have used any of our builds. Put on one zero, their energies agreed within 0.13 meV per atom in nine of ten, but about one magnetic run in fifty ended in another state."}, "notes": ["A learned potential took the relaxation's first steps, and DFT finished it. No distortion of lower symmetry was looked for, except any that an order of spins or orbitals brings, so the crystal may be unstable against one.", "The hull is built from a list of measured and predicted phases of these elements, in the same method. Most of those were relaxed by a learned potential and then loosely by DFT, which in a few left the potential's cell as it was.", "In our tests the cohesive energies of 22 transition metals missed by 0.4 eV per atom on average, and a compound carries its elements' errors in proportion.", "The states at the Fermi level are averaged over about 0.1 eV.", "The formation energy is relative to bcc Nb, ferromagnetic fcc Co (lower in r²SCAN than its usual form) and fcc Rh.", "Our list of phases has no other structure of this formula, so none was compared.", "r²SCAN puts the magnetic metals Cr, Fe and Co too low in energy beside many of their compounds, so one that has been made can seem unstable, most of all where that element is among its competing phases. In our tests, the formation energies of CoSb, Co₂P, Zr₂Co, HfCo₂, FeGe, FeSi and Cr₃Si lay about 0.1 to 0.2 eV per atom above measured ones, but those of Pt's alloys with Cr or Fe (CrPt₃, FePt, FePt₃ and Fe₃Pt) lay about as far below.", "r²SCAN can give a metal moments that are too large, or that the real one lacks, and can choose the wrong order."], "caution": "Some of these results are doubtful; see the notes after them.", "structure": {"cell": {"a": 3.86, "c": 3.725}, "sites": [["Nb", "1a", 0, 0, 0], ["Co", "1c", 0.5, 0.5, 0], ["Rh", "2e", 0, 0.5, 0.5]], "relaxed_in": "r²SCAN", "before_relaxation": {"source": "a calculated one from the Alexandria database", "space_group": "P4/mmm", "cell": {"a": 3.842, "c": 3.803}, "sites": [["Nb", "1a", 0, 0, 0], ["Co", "1c", 0.5, 0.5, 0], ["Rh", "2e", 0, 0.5, 0.5]]}}, "values": {"formation_energy_eV_per_atom": -0.395, "energy_above_hull_meV_per_atom": 14, "cohesive_energy_eV_per_atom": 5.9, "band_gap_eV": 0.0, "states_at_fermi_level_per_eV_per_atom": 0.39, "unenhanced_sommerfeld_coefficient_mJ_per_K2_per_mol_of_atoms": 0.92, "density_g_per_cm3": 10.7, "volume_Å3_per_atom": 13.88, "magnetic_order": "antiferromagnetic", "kind_of_order_is_decided_in_this_method": false, "net_moment_μB_per_formula_unit": 0.0, "dimensions_of_bonding": 3, "is_polar": false, "nearest_neighbours_Å": {"Co–Rh": 2.68, "Nb–Rh": 2.68}, "neighbours": {"Nb": "8 Rh at 2.68 Å and 4 Co at 2.73 Å [cuboctahedron]", "Co": "8 Rh at 2.68 Å and 4 Nb at 2.73 Å [cuboctahedron]", "Rh": "4 Nb at 2.68 Å, 4 Co at 2.68 Å and 4 Rh at 2.73 Å [cuboctahedron]"}, "shortest_distances_of_other_pairs_Å": {"Nb–Nb": 3.73, "Co–Co": 3.73}, "lowest_mixture_of_other_formulas": [{"formula": "NbRh3", "space_group": "P6_3/mmc", "share_of_atoms": 0.667, "formation_energy_eV_per_atom": -0.582, "structure_is_from": "the Materials Project"}, {"formula": "NbCo", "space_group": "Pm-3m", "share_of_atoms": 0.167, "formation_energy_eV_per_atom": -0.127, "structure_is_from": "the Materials Project"}, {"formula": "Co", "share_of_atoms": 0.167}], "energy_above_that_mixture_meV_per_atom": 14}, "notes_on_the_results": {"notes": ["The magnetic order is undecided, since the lowest states are too close to rank with confidence.", "In its magnetic order, a distortion strains the crystal by up to 0.4%, which is averaged out in the structure that is given."]}, "run_times": {"relaxation_and_ground_state": ["The learned potential PET-OMat, first guess at the structure, which DFT may not use (4 atoms): 7 s on 4 vCPUs (Intel Xeon).", "r²SCAN single point, 8 runs: from 6 s (4 atoms, 768 k-points, light settings) to 33 s (8 atoms, 384 k-points, spin-polarised, light settings) on 4 vCPUs (Intel Xeon), summing to 2.3 min.", "r²SCAN single point, 4 runs (spin-polarised): from 8 s (16 atoms, 192 k-points, light settings) to 1.9 min (16 atoms, 936 k-points) on 16 vCPUs, summing to 2.4 min.", "r²SCAN relaxation (4 atoms, 686 k-points, spin-polarised, 5 steps): 21 s on 4 vCPUs (Intel Xeon).", "r²SCAN relaxation, 5 runs (spin-polarised): from 8 s (4 atoms, 3,718 k-points, 5 steps) to 79 s (8 atoms, 1,872 k-points, 4 steps) on 16 vCPUs, summing to 3.0 min.", "r²SCAN single point with band energies (16 atoms, 936 k-points, bands at 190 k-points, spin-polarised): 50 s on 16 vCPUs (AMD EPYC).", "Together these used 1.8 vCPU-hours."]}}